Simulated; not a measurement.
{"formula": "Sc4Se3S2", "space_group": "C2/m", "property": "phonon-limited electrical resistivity", "method": {"name": "Harmonic phonons and their coupling to the electrons by linear response in r²SCAN, without spin–orbit coupling, and then the Boltzmann equation, whose result our own script scales to the converged plasma energy", "program": "dft", "known_error": "In our tests it gave 0.35 to 1.6 times the measured resistivities of 37 compounds, and typically 0.85 times."}, "notes": ["The mesh of phonons stands for a supercell 11 Å wide. The electrons' smearing of 0.4 eV, with which the phonons were calculated, can hide a weak charge-density wave. For the sums over the Fermi surface, the phonons and their coupling were interpolated onto a much denser mesh.", "The resistivity that is given without an axis is the inverse of the conductivity's mean over directions, the mean free path is a mean too, and the plasma energy a root mean square.", "In our tests on 20 superconductors, λ in r²SCAN was typically 1.5 times the value inferred from experiment."], "caution": "Some of these results are doubtful; see the notes after them.", "values": {"resistivity_300K_microohm_cm": 52, "principal_resistivity_300K_microohm_cm": [47, 49, 62], "directions_of_principal_resistivity": ["along b", "at 56° to a", "at 24° to c"], "resistivity_rise_300K_percent_per_K": 0.37, "resistivity_77K_microohm_cm": 7.2, "resistivity_of_8nm_wire_along_best_of_three_axes_300K_microohm_cm": 71, "current_weighted_mean_free_path_300K_nm": 4.6, "drude_lifetime_300K_fs": 9.4, "electronic_thermal_conductivity_by_wiedemann_franz_300K_W_per_m_K": 14, "plasma_energy_eV": 3.2, "principal_plasma_energy_eV": [2.8, 3.3, 3.4], "directions_of_principal_plasma_energy": ["at 27° to c", "along b", "at 59° to a"], "root_mean_square_fermi_speed_1e6_m_per_s": 0.45, "states_of_both_spins_at_fermi_level_per_eV_per_atom": 0.41, "electron_phonon_coupling_lambda": 0.39, "transport_electron_phonon_coupling": 0.47, "phonon_energy_below_which_half_of_the_transport_coupling_lies_meV": 19, "phonon_energy_below_which_half_of_the_resistivity_at_77K_lies_meV": 17}, "structure": {"cell": {"a": 12.704, "b": 3.807, "c": 9.387, "beta": 121.43}, "sites": [["Sc", "4i", 0.2068, 0, 0.3174], ["Sc", "4i", 0.4061, 0, 0.1097], ["Se", "2a", 0, 0, 0], ["Se", "4i", 0.196, 0, 0.7941], ["S", "4i", 0.3929, 0, 0.6085]], "relaxed_in": "r²SCAN", "starting_structure": "a calculated one from the Alexandria database"}, "ground_state": {"method": "r²SCAN", "program": "dft", "energy_above_hull_meV_per_atom": 37, "magnetic_order": "none"}, "notes_on_the_results": {"notes": ["In μΩ cm, the resistivity is 1207 times the transport coupling, λ_tr, over the square of the plasma energy in eV, times 0.94 for how fully 300 K excites the phonons, and times 0.99 for the rest: the current favours the states that scatter least, and the bands change within kT of the Fermi level. The rise with temperature and the value at 77 K are by Ziman's formula, which at 77 K lay 10 to 80% above the full Boltzmann equation in our tests.", "The wire is a square one along b, the best of three directions at right angles, whose walls scatter every electron diffusely. Wires in other directions may differ: in our two tests on cubic metals, they gave up to 7% more in NiAl, and about twice as much in ReO₃.", "The mean free path isn't scaled to the converged plasma energy, and its convergence with the mesh for the Fermi surface wasn't checked. With an eighth of the points on the mesh for the Fermi surface, the resistivity comes out 3% lower, and changes by up to 4% along single directions, and the wire's differs by 2%. The full mesh's density of states is within 3% of the converged one. The phonons' own mesh wasn't refined. The phonons were calculated directly at none of the wavevectors that would double the primitive cell, so an instability there could be missed."]}, "run_times": {"this_property": ["r²SCAN single point, 2 runs (9 atoms): 5 s (48 k-points) and 39 s (480 k-points) on 4 vCPUs.", "r²SCAN relaxation (9 atoms, 200 k-points, 2 steps): 42 s on 4 vCPUs (Intel Xeon Platinum 8259CL).", "r²SCAN DFPT electron–phonon coupling with its ground state, Boltzmann resistivity and Eliashberg equations (9 atoms, 243 k-points, 9-point q-mesh, 4,608-point fine k- and q-mesh): 68 min on 60 vCPUs (Intel Xeon).", "Together these used 69 vCPU-hours."]}}